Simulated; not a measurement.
{"series": "Selective deposition: CoCp₂ [bis(cyclopentadienyl)cobalt], after each inhibitor, on two surfaces. The first is bare Cu(111), and the second is amorphous SiO₂ with 4.1 OH per nm²", "what_changes": "the inhibitor", "about": "These values are gathered from the members' own records, and the series may have further members that aren't given here. A pair of members is compared in the methods that have both. The methods disagree on it if two put it in opposite orders, each by more than any stated margin, and it's otherwise too close to tell if one is within that margin. Signs are counted likewise. A percentage is null where the mean size is within the margin. Agreement between methods doesn't show that they're right.", "quantities": [{"quantity": "the inhibitor's binding energy on the first clean surface less that on the second, in eV, which is negative where the first binds it more strongly", "methods_and_checks": ["Plane-wave PAW DFT, on periodic slabs. Learned potentials quenched any glass and proposed the poses and paths, and r²SCAN+rVV10 refined the lowest, so it gives the structures, bond lengths and charges. The other functionals' energies are single points on those structures, with hybrids only where the slab has a gap. A lower pose or path may exist, and only a few sorts of first reaction were searched. This method's transition states missed our check against measurements: r²SCAN+rVV10 put 18 of 19, mostly of small molecules on silicon and metals, lower against the gas than experiments do, and was off by 0.38 eV on average (76% of their mean size, or 3.7 decades in a rate at 250 °C), and rev-vdW-DF2 by 0.30 eV (59%). A second check judged r²SCAN+rVV10's mean errors by pass marks that we fixed beforehand. Its measurements are mostly of small molecules, and its desorptions mostly of weakly bound ones, near 200 K. The 55 free-energy barriers to desorption from metals were 22% off, mostly too high, which passes, but is no better than guessing one value for all (rev-vdW-DF2 was 30% off, mostly too low, and misses). Without Au and Ag r²SCAN+rVV10's error is 32%, which would miss. The 31 on bare oxides and graphite were 18% off, which passes (rev-vdW-DF2 was 29% off, and misses). The 20 prefactors of desorption were 1.5 decades off, mostly too high, which only just passes, but is no better than guessing one value for all. The 16 free-energy barriers to a first reaction on metals were 26% off, mostly too low, which misses (rev-vdW-DF2 was 26% off, mostly too low, and misses). The 14 free-energy barriers to a layer's decomposition on metals were 51% off, mostly too high, which misses, and is no better than guessing one value for all (rev-vdW-DF2 was 50% off, and misses). The worst was four times too high, in a perfect layer that left its fragments no free site, and 3 more layers gave no value. The 10 chances that a precursor reacts at a collision were 4.2 decades off, too high in 8, which misses, and is no better than guessing one value for all (rev-vdW-DF2 was 4.0 decades off, too high in 8, and misses). About half of those references are our estimates from the dose that saturates a face, whereas the calculation is for its best site. The 12 chances that H₂ or CH₄ reacts at a collision with a metal were 1.6 decades off, too high in 12, which passes (rev-vdW-DF2 was 1.0 decades off, too high in 10, and passes). The 43 full layers' densities were 27% off, which misses. On metals the outcome was right for 42 of 43 molecules that react on heating, and 18 of 27 that leave whole, which misses. Another 5 of its slowest cases hadn't ended. No rate was checked for a precursor of Mo, Ru or Hf, on a native oxide, or for any precursor on a layer. These are calculated steps on ideal slabs, and no forecast of whether or where a film grows, even where the methods agree. A rule that we built on such steps called 22 of 50 published cases of selective deposition rightly (44%), where always saying “no selectivity” gets 25."], "members": [{"member": "AcOH [acetic acid]", "r²SCAN+rVV10": 0.43, "rev-vdW-DF2": 0.58, "optB88-vdW": 0.66}, {"member": "Hacac [acetylacetone (enol)]", "r²SCAN+rVV10": 0.34, "rev-vdW-DF2": 0.53, "optB88-vdW": 0.63}, {"member": "SiMe₂(NMe₂)₂ [bis(dimethylamino)dimethylsilane]", "r²SCAN+rVV10": 0.14, "rev-vdW-DF2": 0.46, "optB88-vdW": 0.51}, {"member": "SiMe₃(NMe₂) [(dimethylamino)trimethylsilane]", "r²SCAN+rVV10": 0.15, "rev-vdW-DF2": 0.4, "optB88-vdW": 0.49}]}]}